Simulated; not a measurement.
{"formula": "Rb2NaAcCl6", "space_group": "P2_1/c", "property": "electric field gradients and quadrupole couplings", "method": {"name": "r²SCAN+rVV10", "program": "dft", "known_error": "In our tests on 74 crystals, 83 quadrupole couplings of various elements lay typically 10% from the measured ones, and within 25% four times in five, though small ones can be far off."}, "notes": ["The gradients are for atoms at rest. Vzz is the tensor's principal value of largest size. A coupling is the size of eQVzz/h, for the isotope's tabulated quadrupole moment Q (Stone, IAEA, INDC(NDS)-0833, 2021). A site's number counts its element's sites in the structure's order.", "We haven't compared a gradient at Ac with measurement, so the known error doesn't cover it.", "The values leave out spin–orbit coupling.", "The remaining notes are on the crystal's structure and ground state.", "The gap of a halide in r²SCAN+rVV10 is typically 25 to 35% too narrow, by our tests."], "caution": "Some of these results are doubtful; see the notes after them.", "values": {"sites": {"Rb": {"Vzz_1e21_V_per_m2": -1.77, "asymmetry": 0.36, "isotope": "87Rb", "quadrupole_coupling_size_MHz": 5.72, "highest_NQR_line_MHz": 2.92}, "Na": {"Vzz_1e21_V_per_m2": 0.15, "asymmetry": 0.84, "isotope": "23Na", "quadrupole_coupling_size_MHz": 0.377, "highest_NQR_line_MHz": 0.209}, "Ac": {"Vzz_1e21_V_per_m2": -2.44, "asymmetry": 0.57}, "Cl1": {"Vzz_1e21_V_per_m2": 1.68, "asymmetry": 0.65, "Vzz_axis": "at 18° to its shortest bond (to Na)", "isotope": "35Cl", "quadrupole_coupling_size_MHz": 3.32, "highest_NQR_line_MHz": 1.77}, "Cl2": {"Vzz_1e21_V_per_m2": 1.95, "asymmetry": 0.58, "Vzz_axis": "towards a neighbouring Ac", "isotope": "35Cl", "quadrupole_coupling_size_MHz": 3.86, "highest_NQR_line_MHz": 2.04}, "Cl3": {"Vzz_1e21_V_per_m2": 1.72, "asymmetry": 0.62, "Vzz_axis": "at 18° to its shortest bond (to Na)", "isotope": "35Cl", "quadrupole_coupling_size_MHz": 3.4, "highest_NQR_line_MHz": 1.81}}}, "structure": {"cell": {"a": 7.47, "b": 7.884, "c": 12.966, "beta": 123.8}, "sites": [["Rb", "4e", 0.2223, 0.0719, 0.7475], ["Na", "2a", 0, 0, 0], ["Ac", "2d", 0.5, 0, 0.5], ["Cl", "4e", 0.139, 0.2009, 0.4498], ["Cl", "4e", 0.2511, 0.6969, 0.4495], ["Cl", "4e", 0.3442, 0.0277, 0.2432]], "relaxed_in": "r²SCAN+rVV10", "starting_structure": "a calculated one from the Alexandria database"}, "ground_state": {"method": "r²SCAN+rVV10", "program": "dft", "energy_above_hull_meV_per_atom": 61, "magnetic_order": "none"}, "notes_on_the_results": {"notes": ["By Löwdin's projections, Cl1's p orbital along the axis of Vzz holds 1.83 electrons, and the two across it 1.88 each on average; Cl2's p orbital along the axis of Vzz holds 1.82 electrons, and the two across it 1.88 each on average; Cl3's p orbital along the axis of Vzz holds 1.82 electrons, and the two across it 1.88 each on average. These counts move charge from anions to cations, so they compare only between sites with like neighbours, and to about 0.03 electron. In our tests an imbalance of under 0.2 electron followed the gradient poorly.", "Where the asymmetry is near 1, Vzz's sign and axis say little."]}, "run_times": {"this_property": ["r²SCAN+rVV10 single point with electric field gradients (20 atoms, 72 k-points): 26 s on 16 vCPUs (Intel Xeon).", "r²SCAN+rVV10 single point (20 atoms, 72 k-points): 27 s on 16 vCPUs (Intel Xeon).", "Together these used 14 vCPU-minutes."]}}